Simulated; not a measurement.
{"formula": "Sr2AgZnF8", "space_group": "P-1", "property": "electronic permittivity and Born charges", "method": {"name": "HSE06 perturbation theory, with the ions held, on the structure from r²SCAN, in its magnetic order", "program": "dft", "known_error": "In our tests of HSE06 on 15 magnetic insulators, beside four in which it gave no value or didn't finish, the electronic permittivity was typically 6% from the measured one, and no crystal's mean error was much over 10%, except in two compounds of Eu, whose values were 20 and 51% too high, but no tested crystal had a moment on a 4d or 5d metal."}, "notes": ["The indices and the reflectance, at normal incidence, hold well below the gap and above the vibrations, and the polarisability is by Clausius and Mossotti's relation. A single permittivity is a mean over directions, and the single index and the reflectance follow from the mean electronic permittivity. The principal indices are listed lowest first, and the birefringence is their spread.", "Tensors have x along a and y in the plane of a and b, and a Born tensor is that of the atom at its site's listed position, with a row for each direction of the field. An element's sites are numbered in the structure's order.", "The remaining notes are on the crystal's structure and ground state.", "r²SCAN can choose the wrong magnetic order, or give one to a crystal that really has none."], "caution": "Some of these results are doubtful; see the notes after them.", "structure": {"cell": {"a": 4.097, "b": 5.474, "c": 8.124, "alpha": 82.49, "beta": 88.67, "gamma": 82.14}, "sites": [["Ag", "1a", 0, 0, 0], ["Sr", "2i", 0.4995, 0.4957, 0.2561], ["Zn", "1b", 0, 0, 0.5], ["F", "2i", 0.0534, 0.2351, 0.3015], ["F", "2i", 0.0553, 0.2362, 0.7769], ["F", "2i", 0.4086, 0.7732, 0.4719], ["F", "2i", 0.4328, 0.7561, 0.9762]], "relaxed_in": "r²SCAN", "starting_structure": "a calculated one from the Alexandria database"}, "values": {"electronic_permittivity": 2.33, "refractive_index": 1.53, "principal_refractive_indices": [1.453, 1.545, 1.582], "birefringence": 0.129, "reflectance_below_the_gap": 0.044, "electronic_polarisability_Å3_per_formula_unit": 13.2, "electronic_permittivity_tensor": [[2.31, -0.14, -0.06], [-0.14, 2.34, -0.13], [-0.06, -0.13, 2.35]], "born_charges_e": [{"site": "Ag", "mean": 2.08, "tensor": [[2.12, -0.44, -0.17], [-0.53, 2.03, -0.41], [-0.18, -0.41, 2.08]]}, {"site": "Sr", "mean": 2.49, "tensor": [[2.4, -0.12, 0.01], [0.01, 2.63, -0.02], [0, -0.15, 2.44]]}, {"site": "Zn", "mean": 2.2, "tensor": [[2.12, -0.25, -0.23], [-0.31, 2.08, -0.32], [-0.18, -0.14, 2.4]]}, {"site": "F1", "mean": -1.17, "tensor": [[-1.18, -0.08, 0.08], [-0.05, -1.13, 0.19], [0.07, 0.25, -1.18]]}, {"site": "F2", "mean": -1.15, "tensor": [[-1.04, -0.12, 0.05], [-0.1, -1.1, 0.33], [0.09, 0.36, -1.29]]}, {"site": "F3", "mean": -1.17, "tensor": [[-1.09, 0.24, 0.04], [0.21, -1.19, -0.01], [0.02, -0.09, -1.24]]}, {"site": "F4", "mean": -1.14, "tensor": [[-1.21, 0.43, 0.01], [0.36, -1.27, -0.13], [0, -0.1, -0.96]]}]}, "ground_state": {"method": "r²SCAN", "program": "dft", "energy_above_hull_meV_per_atom": 61, "magnetic_order": "ferromagnetic", "kind_of_order_is_decided_in_this_method": false}, "notes_on_the_results": {"notes": ["Where the gap without exact exchange is narrow or closed, as it is here, HSE06's electronic permittivity can be far off.", "The structure's stability wasn't tested in HSE06. In r²SCAN a vibration at Γ is imaginary, at 51i cm⁻¹.", "The remaining notes are on the crystal's structure and ground state.", "The magnetic order is undecided, since the lowest states are too close to rank with confidence.", "The gap depends on the order: in r²SCAN and on the same k-points, another state, with opposed spins and no net moment, has a gap that is 0.08 eV wider.", "Without a U, the gap in r²SCAN of a compound with moments on an open d shell can be several times too narrow."]}, "run_times": {"this_property": ["HSE06 single point (12 atoms, 30 k-points, spin-polarised): 34 s on 16 vCPUs (Intel Xeon).", "HSE06 DFPT permittivity and Born charges with their ground state (12 atoms, 30 k-points, further k-points of its own for the field's response, spin-polarised): 5.3 min on 16 vCPUs (Intel Xeon).", "Together these used 94 vCPU-minutes."]}}